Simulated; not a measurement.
{"property": "migration barrier of a dopant or an impurity", "host": "Pt", "host_structure": "fcc", "guest": "Ge", "defect": "Ge on a site of Pt, paired with a vacancy of Pt", "definition": "The highest point of the lowest path that was found on which the guest can travel without end in at least one direction, counted from the defect's lowest form (a form is a relaxed local minimum). As for diffusion in equilibrium, the path needn't pass through that form, though a guest that starts there has to get out of it first. Only paths on which the vacancy stays within 4.0 Å of the guest's site count, so the path has any way that the vacancy needs round the guest as well as their exchange. It leaves out the energy to form the vacancy.", "method": "Plane-wave PAW DFT in our DFT code, on the host's r²SCAN lattice, with the supercell fixed and all atoms free. Forms were relaxed from many starts and joined by climbing-image elastic bands, in r²SCAN at 420 eV, in 108 sites with 2×2×2 k-points. In all it took 8 relaxations and 9 bands in r²SCAN. r²SCAN's barrier is from single points on the deciding structures, at 520 eV with 4×4×4 k-points. It has no spin polarisation. There is no zero-point, thermal, spin–orbit or added dispersion term.", "known_errors": "r²SCAN missed 10 measured activation energies of solutes in Cu and Al by 0.23 eV on average (at worst 0.56 too low). No other host was checked. The search can miss a lower form or path. A second one, with other random starts and twice the effort, moved 3 of 97 barriers by over 0.1 eV. VASP, on the same structures, came within 0.02 eV of 18 r²SCAN barriers of closed-shell defects in hosts with a gap, on average, and 0.11 at worst.", "migration_barrier_eV": {"r2SCAN": 0.75}, "r2SCAN_barrier_is_for_travel": "in all three dimensions", "highest_hop_in_which_the_guest_moves": {"top_over_the_lowest_form_eV": {"r2SCAN": 0.13}, "top_over_its_own_lower_end_in_r2SCAN_as_relaxed_eV": 0.11}, "diffusion_by_thermal_vacancies": {"about": "The activation energy is the formation energy, less the binding (positive if they attract), plus the migration barrier, all in r²SCAN.", "r2SCAN_vacancy_formation_eV": 0.58, "r2SCAN_binding_of_the_lowest_pair_eV": 0.22, "r2SCAN_activation_energy_eV": 1.11}, "directions": {"about": "These are r²SCAN's as relaxed, and those by extent count from form A. Directions and planes are in the conventional cell, and stand for their equivalents, which together may span more dimensions than one path does. All but the lowest had a lighter search, and so are upper bounds.", "r2SCAN_barriers_by_extent_of_travel_eV": {"in all three dimensions": 0.83}}, "path": {"about": "Structures and energies here are r²SCAN's as relaxed, before the final single points, and energies count from form A. A letter stands for all of a form's copies by symmetry, and a hop may be taken either way. Up to five of the lowest forms are listed, with those on the path. Other atoms than those named may lie well off their sites.", "forms": {"A": {"r2SCAN_energy_eV": 0.0, "is": "Ge on a site of Pt, with a site of Pt empty 2.8 Å from its own. Nearest to the guest are 4 Pt at 2.59 Å and 7 Pt at 2.80 to 2.95 Å."}, "B": {"r2SCAN_energy_eV": 0.25, "is": "Ge on a site of Pt, with a site of Pt empty 3.9 Å from its own. Nearest to the guest are 12 Pt at 2.73 to 2.79 Å."}}, "hops": [{"hop": 1, "between": ["A", "A"], "largest_moves": "Pt by 2.6 Å", "r2SCAN_energies_along_it_eV": [0.0, 0.18, 0.59, 0.83, 0.64, 0.16, 0.0], "is_the_highest": true}, {"hop": 2, "between": ["A", "A"], "largest_moves": "Ge by 2.3 Å", "r2SCAN_energies_along_it_eV": [0.0, 0.05, 0.1, 0.11, 0.1, 0.05, 0.0]}], "a_sequence_of_hops_that_repeats": [1, 2], "at_the_highest_saddle": "Nearest to the guest are 8 Pt at 2.36 to 2.73 Å."}, "r2SCAN_as_relaxed_by_sites_in_the_supercell_eV": {"108": 0.83}, "structures": {"about": "The cells are the host's r²SCAN ones. The atoms are those within 4.5 Å of the guest, in Å from it, as r²SCAN relaxed them. The saddle needn't lie beside the lowest form.", "space_group": "Fm-3m (225)", "conventional_cell_ang": [[3.94, 0.0, 0.0], [0.0, 3.94, 0.0], [0.0, 0.0, 3.94]], "supercell_ang": [[0.0, 0.0, 11.82], [11.82, 0.0, 0.0], [0.0, 11.82, 0.0]], "lowest_form": ["Ge 0.00 0.00 0.00", "Pt -0.13 1.78 1.88", "Pt -0.13 1.78 -1.88", "Pt 1.78 -0.13 -1.88", "Pt 1.78 -0.13 1.88", "Pt -2.14 1.80 0.00", "Pt 1.80 -2.14 0.00", "Pt -2.10 -0.15 -1.94", "Pt -2.10 -0.15 1.94", "Pt -0.15 -2.10 -1.94", "Pt -0.15 -2.10 1.94", "Pt -2.09 -2.09 0.00", "Pt -0.13 3.74 0.00", "Pt 3.74 -0.13 0.00", "Pt -0.15 -0.16 -3.92", "Pt -0.15 -0.16 3.93", "Pt -4.12 -0.17 0.00", "Pt -0.16 -4.12 0.00"], "highest_saddle": ["Ge 0.00 0.00 0.00", "Pt 0.81 2.06 -0.81", "Pt 0.09 -1.60 1.92", "Pt -1.92 -1.60 -0.09", "Pt 2.05 -1.60 -0.09", "Pt 0.09 -1.60 -2.05", "Pt -1.85 0.42 1.85", "Pt 2.00 0.43 1.81", "Pt -1.81 0.43 -2.00", "Pt 2.11 0.29 -2.11", "Pt 0.10 2.38 1.86", "Pt -1.86 2.38 -0.10", "Pt 0.07 -3.59 -0.07", "Pt 0.08 0.39 3.86", "Pt -3.86 0.39 -0.08", "Pt 3.97 0.40 -0.09", "Pt 0.09 0.40 -3.97", "Pt 0.04 4.41 -0.04", "Pt -1.91 -3.56 1.91"]}, "warnings_in_any_run_including_those_set_aside": {"cutoff_below_recommended": "The cutoff of 420 eV is below the recommended 500 eV."}, "run_times": ["a stretch of the search, which is many r²SCAN relaxations and elastic bands, in our DFT code, 2 runs (107 atoms): 2,526 to 6,172 s each on 16 vCPUs (AMD EPYC).", "r²SCAN single point, at the higher cutoff and on the finer mesh, in our DFT code, 4 runs (107 atoms): 589 to 670 s each on 16 vCPUs (AMD EPYC).", "r²SCAN relaxation and single point of a cell without the pair, in our DFT code, 3 runs (107 to 108 atoms): 555 to 891 s each on 16 vCPUs (AMD EPYC)."]}